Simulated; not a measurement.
{"formula": "TiW", "space_group": "Fd-3m", "property": "barrier to an atom's migration", "of": {"atom": "Ti", "mechanism": "vacancy", "path": "the easiest"}, "method": {"name": "r²SCAN in a supercell, on paths from nudged elastic bands in the learned potential PET-OMat", "program": "The DFT code, with UPET 0.3.1 and ASE 3.30 for the paths", "known_error": "For vacancies in eight pure metals in our tests, plain r²SCAN missed measured barriers by 0.12 eV on average."}, "notes": ["The barrier is the least energy, above the lowest form of one isolated vacancy, at which the hops that were found join into an endless path. The energy to make the vacancy, its binding to other defects, and zero-point motion are left out.", "The supercell has 64 atoms and repeats every 11.0 Å, with the crystal's lattice held. The vacancy is neutral, since the crystal is a metal.", "The potential's own figures and the size corrections come from structures that the learned potential PET-OMat relaxed and DFT didn't. The potential was trained on PBE.", "Only hops between Ti's own sites were tried, though in an alloy a path through another element's may be lower.", "Each energy has its own size correction, for the strain between the defect and its periodic copies, which the potential finds in a cell of 256 atoms.", "For such a defect a potential can be much farther from DFT than for a simple ion in a salt. PET-OMat takes no spins as input, and learned mostly from parallel ones.", "The search follows a limited number of forms and hops, and can miss a lower path.", "Fixed settings of the search for hops, unless a run says otherwise: BFGS relaxes the defect's forms to 0.015 eV/Å or for 150 steps, whichever comes first. Each hop is first relaxed halfway along, in up to 5 of the roomiest ways past the atoms in between. Only hops that may bear on a barrier, and a few more, get a band, by one of those ways. Another way gets one only if its middle lies below that band's top, so a lower way can be missed. A band starts with 5 to 9 images between its ends, and has springs of 1 eV/Å² and the improved tangent. FIRE moves it to 0.3 eV/Å or for 25 steps, and then, with its top image climbing and looser limits for the others, to 0.04 eV/Å or for 80 steps. A band that passes a resting place is split there. A top image that hasn't settled is then moved on its own, by BFGS. A hop is given up if its ends relax to other places, if over 0.12 eV/Å is left on its top image, or if an atom jumps over 2.2 Å between images. In a larger cell BFGS relaxes each form and saddle to 0.01 eV/Å or for 110 steps, with a saddle kept from moving along its band. Any band still running 120 minutes into the search is stopped, and so is any relaxation at 180 minutes.", "Fixed settings of DFT's correction of a hop: it takes up to 10 quasi-Newton steps, which start from the potential's force constants and move no atom over 0.2 Å. They end once the next is predicted to change the energy by under 0.02 eV, or 0.06 after the last that is allowed, and that change is added. A saddle whose first forces reach 0.15 eV/Å (rms) is also tested by a step off it, if any step is left.", "The values leave out spin–orbit coupling.", "The remaining notes are on the crystal's structure and ground state.", "r²SCAN can give a metal moments that are too large, or that the real one lacks, and can choose the wrong order."], "structure": {"origin_choice": 2, "cell": {"a": 6.366}, "sites": [["Ti", "8a", 0.125, 0.125, 0.125], ["W", "8b", 0.375, 0.375, 0.375]], "relaxed_in": "r²SCAN", "starting_structure": "an ordered model of a disordered alloy, made by putting other elements into a structure from the Materials Project or the Crystallography Open Database and relaxing it with the learned potential PET-OMat"}, "values": {"barrier_eV": 0.49, "path_crosses_the_crystal": "in all three directions", "hops_calculated_in_DFT": [{"between": "two Ti sites", "length_Å": 2.76, "direction": "along ⟨111⟩", "saddle_above_the_lowest_form_eV": 0.49}], "neighbours_of_the_moving_atom": {"at_the_limiting_saddle": "6 W at 2.70 Å and 6 Ti at 3.29 Å", "nearest_other_atom_there": "W at 4.08 Å", "nearest_W_there_had_they_not_moved": "2.64 Å", "nearest_W_when_it_is_on_its_lattice_site": "10 at 2.76 to 3.18 Å"}, "size_correction_in_the_barrier_eV": -0.02, "by_the_learned_potential_alone": {"barrier_eV": 0.41, "energies_along_the_limiting_hop_without_size_correction_eV": [0.0, 0.11, 0.29, 0.43, 0.31, 0.12, 0.0], "limiting_hop_bows_by_Å": 0.0}}, "ground_state": {"method": "r²SCAN", "program": "dft", "energy_above_hull_meV_per_atom": 36, "magnetic_order": "ferromagnetic"}, "notes_on_the_results": {"notes": ["The supercell's net moment is 29.7 μB with the vacancy at rest, and 27.5 at the saddle, where the moving Ti has 0.2. Each was started from one pattern of spins, and other states of the spins or orbitals, which weren't searched, could shift the barrier.", "On the potential's vacancy and saddle, r²SCAN found forces of 0.09 eV/Å (rms). Relaxing them in r²SCAN moved atoms by up to 0.02 Å. That took 2 steps for the vacancy and 1 step for the saddle.", "In the supercell the potential has 0.43 eV for the saddle that limits its own easiest path, and on the same structures, with no atom moved, a second potential, MACE-MPA-0, has 0.50 eV."]}, "run_times": {"this_property": ["The learned potential PET-OMat, relaxations and nudged elastic bands for a vacancy's hops, then single points of the smaller cell in MACE-MPA-0 (63 atoms, at least 1 path, minima and saddles relaxed again with 255 atoms): 40 s on 16 vCPUs (Intel Xeon).", "The learned potential PET-OMat, finite-difference Hessian to precondition DFT's steps, 2 runs (63 atoms): 39 to 43 s each on 4 vCPUs (AMD EPYC).", "r²SCAN single point, 5 runs (63 atoms, 4×4×4 k-mesh, spin-polarised): 95 s to 8.2 min each on 16 vCPUs, summing to 15 min.", "Together these used 4.3 vCPU-hours."]}}